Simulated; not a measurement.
{"material": "amorphous SiO₂/largely crystalline HfO₂ with an oxide layer of 75% La and 25% Tc", "family": "dipole layers between amorphous silica and largely crystalline hafnia", "design": {"dopant": "La", "codopant": "Tc", "share": 25}, "added_cations_1e14_per_cm2": {"La": 5.44, "Tc": 1.81}, "method": "Learned potentials made this structure. NEP89 quenched the two films, and PET-MAD relaxed them, and then, with every mass set to 25 u, melted the middle of the stack at 5000 K, held it at 3200 K for 4.5 ps, cooled it to 1400 K in 9 ps and then to 100 K, and relaxed it. r²SCAN at 500 eV (PAW, Γ point, dipole correction) then relaxed it for up to 12 steps, towards 0.12 eV/Å. Atoms tagged 0 stayed where the potentials put them, and those tagged 2 moved as one body. The undoped stacks' and crystalline oxides' values were calculated beforehand in the DFT code, with the same PAW files. A threshold shift is the vacuum step of a blank, which is the same stack with a layer of HfO₂, less this stack's. In trials with Tc alone, no chain of bonds joined the silica to the hafnia in 8 of 11 cells. The shift of such a cell is that of two separate faces with the oxide between them, and not of a bonded gate stack.", "check_against_measurements": "This method missed its check: for six elements, differences between mean shifts were 0.32 V off, where 0.25 was allowed and predicting no change gives 0.44. That supports a large change's direction, and not its size. The other quantities are unchecked. No measured shift was compared for Tc.", "limits": "There is no silicon channel, gate metal or fixed charge, and the layer was put at the interface by hand. The potentials have no explicit long-range electrostatics. PET-MAD's energies favour large dipoles more than r²SCAN's do, so it probably exaggerates differences between layers. The slab's free faces can set its gap. The melt's height is fixed by an assumed volume for each oxide, which the added thickness mostly repeats.", "note": "This is one small glass. Its step scatters from glass to glass by 0.6 to 1.2 V, depending on the layer, so only the mean of many is a prediction. A state's shares are as the DFT code divides it among the atoms, and another division would give other shares.", "zero_of_the_shifts": "The blank only adds HfO₂ to HfO₂, which should shift nothing, yet its vacuum step lies 0.26 ± 0.05 V from that of the stack with no layer, for an unknown cause. So the zero of these shifts is unsure by about that much, and those from the blank were mostly more negative than the measured ones.", "threshold_shift_of_all_cells_V": {"mean": -0.511, "standard_error": 0.071, "cells": 113, "mean_from_the_stack_with_no_layer": -0.247}, "r2SCAN": {"vacuum_step_hafnia_less_silica_eV": 0.69, "slab_gap_eV": 0.391, "highest_filled_state_shares": {"Si": 0.0, "O": 0.95, "Hf": 0.05, "La": 0.0, "Tc": 0.0}, "lowest_empty_state_shares": {"Si": 0.02, "O": 0.49, "Hf": 0.01, "La": 0.0, "Tc": 0.48}, "threshold_shift_V": -1.086, "largest_force_left_eV_per_angstrom": 0.111, "dopants": {"La": {"effective_coordination_number": 5.29, "oxygen_bond_angstrom": 2.435, "share_of_its_oxygens_on_Si": 0.44, "share_of_its_oxygens_on_Hf": 0.44}, "Tc": {"effective_coordination_number": 4.39, "oxygen_bond_angstrom": 1.757, "share_of_its_oxygens_on_Si": 0.33, "share_of_its_oxygens_on_Hf": 0.22}}, "Si_O_Si_bridges": 40, "oxygens_on_one_Si": 16, "O_O_bonds": 0}, "structure_from_the_learned_potentials": {"cell_angstrom": [10.5, 10.5, 31.0], "elements": "Si O O Si Si Si Si O O Si Si O Si O O O O O O Si O O Si O O O O Si O Si O Si O O O O O O Si O O O Si O Si O Si Si O Si O Si Si O O Si O O O O O O O Si O Si O O O O O O O O O O Hf O O O O O O Hf Hf O Hf Hf Hf Hf O Hf O O Hf Hf Hf O O O O O O Hf Hf O O O O O O O Hf O O Hf O O O O O Hf O Hf O O O O O O O Hf O Hf O Hf Hf O O O Hf O Hf Hf La La O O O O La Tc O La O O O La O O La Tc O O O O O O", "tags": "111001111100101010001101100110101000101010111000011100101001101101110101111211211211111112111211211121221121112122111221211122121221121121112211111111111111111111111111", "positions_angstrom": [[9.965, 1.088, 14.396], [4.731, 4.778, 10.439], [4.168, 7.256, 10.521], [3.596, 3.694, 6.615], [5.059, 10.08, 8.435], [7.162, 4.634, 12.366], [0.858, 3.434, 12.969], [1.655, 0.606, 11.371], [10.368, 2.164, 13.223], [2.624, 7.207, 11.111], [6.963, 6.134, 8.203], [6.933, 4.547, 8.493], [0.718, 9.799, 11.004], [4.485, 0.013, 5.225], [6.026, 3.745, 13.138], [4.47, 0.942, 7.739], [4.179, 0.86, 12.204], [0.477, 1.61, 7.882], [4.698, 9.013, 7.287], [1.615, 8.083, 7.074], [2.391, 2.772, 12.748], [10.102, 5.69, 9.372], [4.222, 6.594, 6.568], [6.267, 6.046, 12.003], [7.654, 3.859, 10.931], [10.227, 4.294, 7.224], [6.672, 10.283, 8.602], [5.116, 10.167, 11.514], [5.914, 9.511, 14.658], [5.058, 1.201, 6.222], [8.406, 5.09, 13.264], [3.952, 9.093, 5.824], [10.278, 10.35, 9.749], [4.401, 7.62, 5.287], [2.312, 8.982, 5.865], [0.42, 6.954, 7.002], [1.96, 6.014, 10.241], [8.428, 6.353, 7.5], [4.419, 3.383, 9.66], [5.656, 6.439, 7.311], [1.825, 8.59, 10.756], [4.059, 3.789, 8.163], [2.845, 1.631, 11.656], [3.301, 2.475, 10.361], [7.201, 3.266, 9.463], [4.502, 2.638, 5.771], [7.608, 0.792, 7.703], [0.862, 3.185, 7.699], [8.03, 2.126, 8.574], [5.42, 6.261, 10.615], [2.653, 6.667, 12.621], [0.822, 4.908, 10.148], [9.959, 5.845, 7.741], [2.048, 3.235, 6.599], [10.175, 9.312, 12.106], [10.395, 0.1, 8.136], [6.605, 6.837, 9.624], [1.39, 3.783, 9.126], [3.802, 5.15, 5.967], [4.583, 9.941, 9.977], [6.617, 0.099, 11.86], [8.996, 0.065, 7.274], [4.713, 7.079, 14.45], [4.71, 8.623, 14.022], [0.916, 9.347, 7.875], [0.934, 8.268, 18.214], [5.781, 2.516, 9.71], [4.885, 8.806, 12.388], [6.688, 1.162, 6.387], [0.471, 4.216, 11.577], [2.917, 7.122, 7.483], [3.154, 9.374, 14.122], [6.405, 1.139, 20.149], [1.067, 2.083, 18.972], [5.586, 10.27, 17.6], [6.765, 0.334, 25.775], [6.768, 5.695, 17.756], [8.354, 6.827, 17.625], [8.694, 6.11, 24.135], [1.376, 3.682, 21.14], [0.689, 10.483, 14.613], [9.959, 4.07, 23.394], [8.728, 1.514, 18.533], [7.421, 2.886, 19.963], [10.166, 0.744, 19.722], [6.479, 8.379, 21.877], [2.894, 1.442, 20.055], [5.39, 6.594, 21.162], [0.246, 2.47, 22.507], [5.292, 5.91, 24.645], [9.068, 7.632, 21.882], [5.576, 2.476, 22.814], [9.948, 5.552, 20.762], [3.605, 9.501, 24.603], [7.144, 9.984, 20.914], [10.346, 6.018, 22.769], [7.631, 7.688, 23.429], [3.718, 7.679, 22.303], [2.023, 4.743, 18.699], [6.445, 3.66, 21.385], [6.677, 4.911, 25.619], [6.391, 3.364, 18.181], [0.397, 7.611, 23.899], [5.525, 9.952, 24.585], [2.905, 8.736, 20.742], [0.413, 9.682, 18.788], [7.438, 2.776, 23.685], [6.278, 6.11, 22.909], [4.488, 5.999, 18.113], [3.5, 10.425, 21.658], [2.017, 2.573, 23.52], [1.073, 8.444, 21.359], [2.769, 0.645, 23.347], [6.09, 7.981, 24.755], [6.902, 6.158, 19.785], [8.796, 7.076, 19.73], [6.0, 7.597, 17.198], [6.41, 0.366, 22.968], [4.65, 4.197, 23.622], [8.562, 4.255, 18.867], [3.538, 6.642, 25.147], [2.969, 4.25, 22.323], [1.776, 6.345, 16.409], [4.475, 8.688, 18.033], [8.573, 9.367, 24.046], [9.917, 0.902, 23.49], [3.313, 8.491, 16.371], [8.929, 2.497, 25.724], [2.415, 0.368, 16.588], [1.865, 5.736, 23.112], [4.485, 1.388, 24.171], [8.532, 2.937, 17.044], [7.145, 1.677, 16.203], [8.207, 1.026, 24.605], [0.028, 7.069, 18.714], [10.263, 9.348, 22.747], [8.331, 4.153, 24.82], [9.465, 2.645, 20.753], [1.132, 0.921, 21.289], [3.945, 5.307, 20.982], [2.488, 7.769, 23.902], [1.483, 9.7, 23.651], [5.324, 1.767, 17.333], [0.042, 4.046, 19.5], [8.11, 8.906, 12.841], [7.634, 9.098, 16.672], [3.465, 4.436, 16.297], [9.945, 1.933, 15.797], [7.908, 8.886, 19.384], [3.902, 2.445, 21.55], [6.213, 1.518, 14.042], [2.058, 9.548, 15.598], [7.71, 4.651, 16.222], [9.485, 5.845, 15.217], [0.746, 8.566, 16.542], [8.551, 0.388, 14.089], [1.052, 4.37, 14.261], [1.751, 2.698, 16.674], [8.548, 7.882, 14.855], [10.441, 3.943, 17.332], [3.832, 5.166, 13.767], [2.888, 5.634, 17.49], [4.779, 8.108, 19.917], [4.509, 1.996, 15.589], [3.654, 2.265, 18.383], [2.45, 7.797, 18.672], [3.261, 10.163, 19.187], [9.064, 10.38, 21.244]]}, "structure_after_r2SCAN": {"cell_angstrom": [10.5, 10.5, 31.0], "elements": "Si O O Si Si Si Si O O Si Si O Si O O O O O O Si O O Si O O O O Si O Si O Si O O O O O O Si O O O Si O Si O Si Si O Si O Si Si O O Si O O O O O O O Si O Si O O O O O O O O O O Hf O O O O O O Hf Hf O Hf Hf Hf Hf O Hf O O Hf Hf Hf O O O O O O Hf Hf O O O O O O O Hf O O Hf O O O O O Hf O Hf O O O O O O O Hf O Hf O Hf Hf O O O Hf O Hf Hf La La O O O O La Tc O La O O O La O O La Tc O O O O O O", "tags": "111001111100101010001101100110101000101010111000011100101001101101110101111211211211111112111211211121221121112122111221211122121221121121112211111111111111111111111111", "positions_angstrom": [[9.765, 1.384, 14.234], [4.749, 4.844, 10.42], [4.195, 7.342, 10.365], [3.596, 3.694, 6.615], [5.059, 10.08, 8.435], [7.251, 4.828, 12.287], [0.847, 3.585, 12.923], [1.622, 0.645, 11.29], [10.194, 2.432, 13.062], [2.674, 7.223, 10.998], [6.963, 6.134, 8.203], [6.933, 4.547, 8.493], [0.729, 9.801, 10.972], [4.485, 0.013, 5.225], [6.139, 3.924, 13.066], [4.47, 0.942, 7.739], [4.11, 0.893, 12.175], [0.477, 1.61, 7.882], [4.698, 9.013, 7.287], [1.615, 8.083, 7.074], [2.303, 2.782, 12.714], [10.098, 5.717, 9.364], [4.222, 6.594, 6.568], [6.254, 6.185, 11.962], [7.721, 3.963, 10.899], [10.227, 4.294, 7.224], [6.672, 10.283, 8.602], [5.052, 10.218, 11.458], [5.576, 9.824, 14.578], [5.058, 1.201, 6.222], [8.471, 5.401, 13.14], [3.952, 9.093, 5.824], [10.245, 10.328, 9.741], [4.401, 7.62, 5.287], [2.312, 8.982, 5.865], [0.42, 6.954, 7.002], [2.002, 6.093, 10.058], [8.428, 6.353, 7.5], [4.442, 3.434, 9.663], [5.656, 6.439, 7.311], [1.847, 8.613, 10.729], [4.059, 3.789, 8.163], [2.785, 1.681, 11.611], [3.307, 2.55, 10.366], [7.23, 3.288, 9.471], [4.502, 2.638, 5.771], [7.608, 0.792, 7.703], [0.862, 3.185, 7.699], [8.03, 2.126, 8.574], [5.419, 6.335, 10.564], [2.792, 6.588, 12.462], [0.868, 4.981, 10.089], [9.959, 5.845, 7.741], [2.048, 3.235, 6.599], [10.22, 9.318, 12.108], [10.395, 0.1, 8.136], [6.642, 6.875, 9.601], [1.39, 3.783, 9.126], [3.802, 5.15, 5.967], [4.512, 9.982, 9.944], [6.551, 0.179, 11.743], [8.996, 0.065, 7.274], [4.572, 7.266, 14.493], [4.553, 8.756, 13.923], [0.916, 9.347, 7.875], [0.68, 8.872, 17.981], [5.804, 2.564, 9.771], [4.849, 8.838, 12.308], [6.688, 1.162, 6.387], [0.543, 4.418, 11.564], [2.917, 7.122, 7.483], [2.911, 9.41, 13.812], [6.123, 1.636, 19.943], [0.786, 2.615, 18.748], [5.294, 10.816, 17.339], [6.499, 0.825, 25.533], [6.551, 6.191, 17.548], [8.14, 7.25, 17.397], [8.429, 6.602, 23.893], [1.096, 4.175, 20.91], [0.569, 10.818, 14.354], [9.693, 4.561, 23.152], [8.443, 1.998, 18.326], [7.132, 3.373, 19.745], [9.875, 1.262, 19.533], [6.221, 8.868, 21.639], [2.619, 1.958, 19.82], [5.122, 7.1, 20.938], [-0.015, 2.969, 22.299], [5.027, 6.402, 24.403], [8.811, 8.124, 21.644], [5.307, 2.993, 22.593], [9.722, 6.078, 20.495], [3.34, 9.993, 24.361], [6.855, 10.494, 20.719], [10.081, 6.508, 22.547], [7.366, 8.18, 23.187], [3.436, 8.182, 22.045], [1.727, 5.291, 18.537], [6.177, 4.18, 21.148], [6.411, 5.403, 25.377], [6.112, 3.824, 17.936], [0.131, 8.103, 23.657], [5.259, 10.444, 24.343], [2.626, 9.256, 20.51], [0.156, 10.297, 18.482], [7.173, 3.268, 23.443], [6.006, 6.607, 22.658], [4.098, 6.742, 17.927], [3.226, 10.939, 21.397], [1.751, 3.065, 23.278], [0.776, 8.996, 21.061], [2.503, 1.137, 23.106], [5.825, 8.472, 24.513], [6.654, 6.68, 19.555], [8.546, 7.612, 19.538], [5.794, 8.109, 17.053], [6.144, 0.857, 22.726], [4.385, 4.689, 23.38], [8.278, 4.723, 18.619], [3.273, 7.133, 24.905], [2.705, 4.755, 22.081], [1.463, 6.851, 16.243], [4.256, 9.221, 17.865], [8.308, 9.859, 23.804], [9.652, 1.393, 23.248], [3.096, 8.954, 16.173], [8.664, 2.989, 25.482], [2.539, 0.892, 15.926], [1.6, 6.228, 22.87], [4.22, 1.879, 23.929], [8.268, 3.355, 16.823], [6.935, 2.039, 15.983], [7.941, 1.518, 24.364], [-0.269, 7.698, 18.432], [9.992, 9.854, 22.53], [8.065, 4.644, 24.578], [9.18, 3.146, 20.533], [0.868, 1.436, 21.04], [3.672, 5.82, 20.736], [2.223, 8.26, 23.661], [1.218, 10.192, 23.409], [5.061, 2.316, 17.023], [-0.253, 4.526, 19.301], [8.076, 9.02, 12.66], [7.411, 9.6, 16.519], [3.222, 4.934, 16.251], [9.727, 2.196, 15.64], [7.662, 9.41, 19.143], [3.636, 2.954, 21.291], [6.105, 1.704, 13.82], [1.95, 9.947, 15.254], [7.441, 5.082, 16.007], [9.326, 6.252, 15.234], [0.609, 9.182, 16.308], [8.403, 0.607, 13.924], [1.093, 4.416, 14.272], [1.457, 3.09, 16.46], [8.37, 8.261, 14.738], [10.14, 4.419, 17.038], [3.995, 5.175, 13.759], [2.584, 6.145, 17.324], [4.546, 8.675, 19.723], [4.405, 2.769, 15.231], [3.369, 2.728, 18.076], [2.167, 8.344, 18.438], [2.975, 10.679, 18.929], [8.78, 10.882, 21.019]]}, "run_times": ["melt and quench of 2 cells with the learned potential PET-MAD, 64 runs (168 atoms): 2,134 to 11,784 s each on 4 vCPUs (AMD EPYC, Intel Xeon).", "r²SCAN relaxation, 128 runs (168 atoms): 155 to 1,141 s each on 16 vCPUs (AMD EPYC, Intel Xeon).", "HSE06 single point, 4 runs (168 atoms): 984 to 2,833 s each on 16 vCPUs (AMD EPYC, Intel Xeon)."]}